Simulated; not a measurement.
{"material": "K on AlSb(110)", "family": "semiconductors under one contact", "design": {"semiconductor": "AlSb", "face": "(110)", "contact": "K"}, "name": "K on AlSb(110)", "semiconductor": "AlSb", "semiconductor_face": "(110)", "contact": "K", "contact_structure": "bcc", "contact_space_group": "Im-3m", "spin": "none, so any magnetic order is left out", "terminating_element": null, "segregated_element": null, "method": "Periodic cells of alternating semiconductor and contact, each with two interfaces and its own orientation of the contact, which takes the strain. The learned potential PET-MAD chose each cell's endings and arrangement. Our DFT code then relaxed all but the semiconductor's middle in r²SCAN (PAW, 480 eV). A barrier joins r²SCAN's Fermi level to the bulk's HSE06 band edges through the electrostatic potential in that middle, with spin–orbit coupling in the valence edge. It and the interface energy are means of the cell's two interfaces. The interface energy is against the bulk semiconductor and the strained contact, whose strain energy is the learned potential's, at the chemical potentials given, which are in the middle of any range that is left free, and against the pure element for any added atoms. That with no reservoir has each cell at the potentials that favour it least, of those that the two crystals allow. A relaxation has settled once its forces are under 0.12 eV/Å and the next step promises under 0.03 eV, or once they are under 0.35 eV/Å and two steps have gained under 0.03 eV.", "check_against_measurements": {"summary": "The calculated electron barriers were compared with 84 published values, for cleanly laid metals and a few silicides on 16 semiconductors, and their difference between two semiconductors under one contact was 0.42 eV off (root mean square), or 0.38 eV without two partly finished cases. Diamond, SiC, GaN and ZnO were then set aside, as their barriers had been 0.6 to 1.2 eV off in separate checks of changing the contact, and on the other eleven it was 0.30 eV off, against 0.58 eV for predicting none, with barriers that were 0.16 eV too low on average, and nearly 0.4 eV on ZnS, ZnTe and CdTe. The difference between two contacts on one III–V crystal was worse than predicting none, and so was that between two nitrides or other such compounds on Si or Ge. On Ge, counting a later comparison, six of the seven contacts that were calculated under 0.35 eV measure 0.49 to 0.60. The ordered alloys, InAs, GaSb, AlSb, AlP, BP, BAs, BeTe, CdSe, the polar faces of CdS, compound contacts on any of these but Si and Ge, hole barriers, interface energies and the effect of changing the face are unchecked.", "properties": {"electron barrier": {"bar": "missed, with an error in a change of 0.42 eV, against a bar of 0.40 and 1.50 for predicting no change, once two partly finished cases are counted", "least_change_taken_as_resolved": "0.45 eV"}}, "failed": {"a barrier's change between two contacts on one III–V crystal": "an error in a change of 0.22 eV, against a bar of 0.40 and 0.17 for predicting no change", "a barrier's change between two nitrides or other such compounds on Si or Ge": "an error in a change of 0.36 eV, against a bar of 0.40 and 0.26 for predicting no change"}}, "notes": ["every interface is clean and at 0 K; the search lets the outer 3 to 4 Å of each crystal mix, which for a reactive metal can take up most or all of the contact, as that may be only 11 Å thick", "the search is short and can miss the lowest arrangement, and the barriers have no image lowering or band bending", "the k-mesh is shifted to leave out the zone's centre, so states at a band's very edge aren't sampled; a negative barrier means that the Fermi level lies in the band, and its size is rough", "VASP supplied the band edges' small steps from the k-mesh to the true extrema, and the spin–orbit shift"], "caution": "Some of these results are doubtful; see the notes after them.", "electron_barrier_eV": 0.71, "hole_barrier_eV": 0.86, "hse06_band_gap_eV": 1.57, "interface_energy_J_per_m2": -0.57, "interface_energy_with_no_reservoir_J_per_m2": -0.41, "values_are": "means over the cells", "cells_without_a_result": 0, "barrier_standard_error_eV": 0.14, "barrier_standard_error_is": "from the 0.14 eV by which such a contact's cells usually scatter", "chemical_potentials_against_the_elements_eV": {"Al": -0.27, "Sb": -0.27, "K": 0.0}, "cells": [{"contact_face": "(110)", "contact_strains_percent": [0.2, 0.2], "area_angstrom2": 81.0, "formula": "Al32K18Sb38", "electron_barrier_eV": 0.71, "hole_barrier_eV": 0.86, "interface_energy_J_per_m2": -0.57, "k_mesh": [4, 4, 1], "largest_force_eV_per_angstrom": 0.049, "relaxation_settled": true, "thickest_mixed_layer_angstrom": 3.5, "contact_atoms": 18, "contact_atoms_over_3.6_angstrom_from_the_semiconductors": 1, "structure_from_the_learned_potential": {"lattice_angstrom": [[4.37, 6.18, 0.0], [-8.74, 6.18, 0.0], [-4.378, 1.99, 37.262]], "species": ["Sb", "Sb", "Sb", "K", "K", "K", "K", "Al", "Sb", "K", "Sb", "Sb", "Sb", "Al", "Al", "Al", "Al", "Al", "Sb", "Sb", "Al", "Sb", "Al", "Al", "Al", "Sb", "Sb", "Sb", "Al", "Al", "Al", "Sb", "Sb", "Sb", "Al", "Al", "Al", "Sb", "Sb", "Sb", "Al", "Al", "Al", "Sb", "Sb", "Sb", "Al", "Al", "Al", "Sb", "Sb", "Sb", "Al", "Al", "Al", "Sb", "Sb", "Sb", "Sb", "Al", "Al", "Sb", "Sb", "Al", "Al", "Al", "Al", "Sb", "Sb", "Sb", "K", "Al", "Sb", "K", "K", "K", "K", "Sb", "Sb", "Sb", "K", "K", "K", "K", "K", "K", "K", "K"], "cartesian_positions_angstrom": [[-2.733, 7.88, -14.524], [-5.655, 7.952, -14.43], [2.565, 7.48, -14.361], [-3.138, 11.042, -13.229], [-2.598, 4.593, -13.115], [1.455, 4.573, -13.069], [-0.131, 7.772, -11.88], [-0.877, 1.583, -11.925], [-6.935, 7.65, -11.743], [-3.78, 7.668, -11.1], [-4.238, 4.544, -9.994], [-4.485, 11.021, -9.994], [-0.057, 4.855, -9.936], [-1.922, 2.939, -9.84], [2.08, 3.246, -9.729], [-2.208, 9.932, -9.119], [-4.376, 6.094, -7.715], [0.025, 6.192, -7.656], [-6.541, 7.709, -7.664], [-2.206, 7.715, -7.662], [-4.372, 12.349, -7.646], [2.213, 7.715, -7.604], [-2.185, 9.27, -5.463], [-6.555, 9.27, -5.463], [-2.185, 3.09, -5.463], [-4.37, 4.635, -5.463], [-4.37, 10.816, -5.463], [0.0, 4.635, -5.463], [-4.37, 6.18, -3.278], [-4.37, 12.361, -3.278], [0.0, 6.18, -3.278], [-2.185, 7.725, -3.278], [-6.555, 7.725, -3.278], [2.185, 7.725, -3.278], [-2.185, 9.27, -1.092], [-6.555, 9.27, -1.092], [-2.185, 3.09, -1.092], [-4.37, 4.635, -1.092], [-4.37, 10.816, -1.092], [0.0, 4.635, -1.092], [-4.37, 6.18, 1.092], [-8.74, 6.18, 1.092], [0.0, 6.18, 1.092], [-2.185, 7.725, 1.092], [-6.555, 7.725, 1.092], [2.185, 7.725, 1.092], [-2.185, 9.27, 3.278], [-6.555, 9.27, 3.278], [-2.185, 3.09, 3.278], [-4.37, 4.635, 3.278], [-4.37, 10.816, 3.278], [0.0, 4.635, 3.278], [-4.37, 6.18, 5.463], [-8.74, 6.18, 5.463], [0.0, 6.18, 5.463], [-2.185, 7.725, 5.463], [-6.555, 7.725, 5.463], [2.185, 7.725, 5.463], [-4.366, 4.588, 7.542], [-2.186, 3.088, 7.624], [-2.2, 9.287, 7.631], [-4.419, 10.844, 7.685], [0.021, 4.618, 7.728], [-6.565, 9.157, 7.752], [0.043, 0.715, 9.166], [-4.043, 5.951, 9.764], [-0.155, 6.315, 9.835], [-2.238, 7.93, 9.879], [-2.34, 1.741, 9.969], [-6.329, 7.589, 10.054], [2.976, 4.52, 11.15], [-2.995, 4.161, 11.508], [-0.4, 4.606, 11.924], [-6.438, 4.584, 11.931], [-3.524, 7.439, 12.976], [1.696, 7.052, 13.429], [1.16, 2.099, 13.522], [-3.746, 4.123, 14.21], [-4.432, 10.691, 14.526], [-1.124, 5.284, 14.656], [1.938, 4.618, 16.889], [-2.033, 2.852, 17.001], [-2.029, 8.43, 16.142], [-6.217, 5.971, 16.376], [-0.163, 6.381, 20.739], [-4.049, 4.497, 20.614], [-4.429, 9.224, 20.644], [0.033, 1.334, 20.673]]}, "structure_relaxed_in_r2scan": {"lattice_angstrom": [[4.37, 6.18, 0.0], [-8.74, 6.18, 0.0], [-4.379, 1.981, 37.378]], "species": ["Sb", "Sb", "Sb", "K", "K", "K", "K", "Al", "Sb", "K", "Sb", "Sb", "Sb", "Al", "Al", "Al", "Al", "Al", "Sb", "Sb", "Al", "Sb", "Al", "Al", "Al", "Sb", "Sb", "Sb", "Al", "Al", "Al", "Sb", "Sb", "Sb", "Al", "Al", "Al", "Sb", "Sb", "Sb", "Al", "Al", "Al", "Sb", "Sb", "Sb", "Al", "Al", "Al", "Sb", "Sb", "Sb", "Al", "Al", "Al", "Sb", "Sb", "Sb", "Sb", "Al", "Al", "Sb", "Sb", "Al", "Al", "Al", "Al", "Sb", "Sb", "Sb", "K", "Al", "Sb", "K", "K", "K", "K", "Sb", "Sb", "Sb", "K", "K", "K", "K", "K", "K", "K", "K"], "cartesian_positions_angstrom": [[-2.748, 7.874, -14.508], [-5.664, 7.958, -14.431], [2.588, 7.456, -14.319], [-3.176, 11.061, -13.286], [-2.64, 4.583, -13.166], [1.424, 4.524, -13.094], [-0.122, 7.78, -11.95], [-0.867, 1.551, -11.889], [-6.901, 7.609, -11.702], [-3.75, 7.675, -11.098], [-4.22, 4.532, -9.979], [-4.502, 11.03, -9.98], [-0.067, 4.866, -9.936], [-1.928, 2.94, -9.829], [2.065, 3.258, -9.74], [-2.205, 9.949, -9.125], [-4.39, 6.093, -7.719], [0.016, 6.191, -7.661], [-6.552, 7.72, -7.665], [-2.214, 7.717, -7.652], [-4.373, 12.347, -7.647], [2.207, 7.709, -7.587], [-2.185, 9.27, -5.463], [-6.555, 9.27, -5.463], [-2.185, 3.09, -5.463], [-4.37, 4.635, -5.463], [-4.37, 10.816, -5.463], [0.0, 4.635, -5.463], [-4.37, 6.18, -3.278], [-4.37, 12.361, -3.278], [0.0, 6.18, -3.278], [-2.185, 7.725, -3.278], [-6.555, 7.725, -3.278], [2.185, 7.725, -3.278], [-2.185, 9.27, -1.092], [-6.555, 9.27, -1.092], [-2.185, 3.09, -1.092], [-4.37, 4.635, -1.092], [-4.37, 10.816, -1.092], [0.0, 4.635, -1.092], [-4.37, 6.18, 1.092], [-8.74, 6.18, 1.092], [0.0, 6.18, 1.092], [-2.185, 7.725, 1.092], [-6.555, 7.725, 1.092], [2.185, 7.725, 1.092], [-2.185, 9.27, 3.278], [-6.555, 9.27, 3.278], [-2.185, 3.09, 3.278], [-4.37, 4.635, 3.278], [-4.37, 10.816, 3.278], [0.0, 4.635, 3.278], [-4.37, 6.18, 5.463], [-8.74, 6.18, 5.463], [0.0, 6.18, 5.463], [-2.185, 7.725, 5.463], [-6.555, 7.725, 5.463], [2.185, 7.725, 5.463], [-4.366, 4.592, 7.534], [-2.183, 3.084, 7.63], [-2.201, 9.285, 7.638], [-4.422, 10.831, 7.664], [0.02, 4.63, 7.725], [-6.576, 9.143, 7.763], [0.043, 0.752, 9.11], [-4.06, 5.968, 9.765], [-0.164, 6.335, 9.836], [-2.241, 7.944, 9.887], [-2.349, 1.753, 9.961], [-6.328, 7.583, 10.048], [3.009, 4.531, 11.125], [-2.969, 4.163, 11.496], [-0.364, 4.586, 11.894], [-6.404, 4.58, 11.972], [-3.539, 7.438, 12.992], [1.696, 7.037, 13.441], [1.166, 2.114, 13.568], [-3.748, 4.122, 14.186], [-4.468, 10.691, 14.455], [-1.105, 5.28, 14.628], [1.963, 4.633, 16.923], [-2.044, 2.891, 17.006], [-2.044, 8.408, 16.179], [-6.222, 5.956, 16.41], [-0.178, 6.367, 20.771], [-4.046, 4.461, 20.664], [-4.42, 9.252, 20.741], [0.03, 1.398, 20.666]]}}], "notes_on_the_results": {"notes": ["in cell 1 the two interfaces together are rich in the semiconductor's anions, as the search could choose among a face's endings and add atoms; a real contact with fewer to draw on could have another barrier", "in its cell the two crystals have mixed, so the interface isn't abrupt: the barrier there is that of the mixed layer found, and not of the contact's own crystal and face, and the interface energy includes the heat of that reaction, as far as this thin cell and short search let it go", "the search could add or remove atoms at the chemical potentials given, as if from a reservoir, and the interface energy includes what that gained; had the two crystals been their only source, with pure elements left over, the same cells would give −0.41 J/m², or less if those elements reacted in turn"]}, "run_times": ["structure search with the learned potential PET-MAD (88 atoms): 370 s on 16 vCPUs (Intel Xeon).", "r²SCAN relaxation in our DFT code (88 atoms): 72 s on 16 vCPUs (AMD EPYC).", "r²SCAN single point in our DFT code (88 atoms): 280 s on 16 vCPUs (AMD EPYC)."]}